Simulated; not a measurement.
{"formula": "Sc2Co3Si", "space_group": "R-3m", "property": "magnetic ground state among collinear orders", "method": {"name": "r²SCAN", "program": "dft", "known_error": "On metals of V to Ni other than oxides and halides in our tests, it told rightly whether a magnet has a net moment or is an antiferromagnet in 82 of 96, made strong magnets' net moments 14% too large on average, and gave moments to 13 of 22 that have no magnetic order. Its competing phases and elements may have used any of our builds. Put on one zero, their energies agreed within 0.13 meV per atom in nine of ten, but about one magnetic run in fifty ended in another state."}, "notes": ["The moments are spins alone, and a site's is that within a sphere whose radius is about 0.4 of its atom's shortest bond.", "Moments that are too large can reverse the polarisation's sign, as they do in iron.", "r²SCAN puts the magnetic metals Cr, Fe and Co too low in energy beside many of their compounds, so one that has been made can seem unstable, most of all where that element is among its competing phases.", "In our tests r²SCAN made most magnetic metals' net moments too large, a few by over half. A weak moment can be several times too large, and even a large one may not be real."], "caution": "Some of these results are doubtful; see the notes after them.", "structure": {"cell": {"a": 4.948, "c": 11.641}, "sites": [["Sc", "6c", 0, 0, 0.3775], ["Co", "9d", 0.5, 0, 0.5], ["Si", "3a", 0, 0, 0]], "relaxed_in": "r²SCAN", "starting_structure": "a guess, made by putting other elements into a known structure and scaling its cell"}, "values": {"magnetic_order": "ferromagnetic", "kind_of_order_is_decided_in_this_method": true, "net_moment_μB_per_formula_unit": 2.64, "magnetisation_T": 0.37, "site_moments_μB": {"Sc": -0.19, "Co": 1.16}, "spin_polarisation_at_fermi_level_percent": -6, "list_of_orders": [{"order": "parallel spins", "energy_meV_per_magnetic_atom": 0}, {"order": "spins opposed in none of the Co–Co pairs at 2.47 Å and half at 4.13 Å", "energy_meV_per_magnetic_atom": 17.4}, {"order": "spins opposed in none of the Co–Co pairs at 2.47 Å and all at 4.13 Å", "energy_meV_per_magnetic_atom": 29}, {"order": "spins opposed in 1/3 of the Co–Co pairs at 2.47 Å and 1/3 at 4.13 Å", "energy_meV_per_magnetic_atom": 75}]}, "ground_state": {"method": "r²SCAN", "program": "dft", "energy_above_hull_meV_per_atom": 37}, "notes_on_the_results": {"notes": ["By their coarse meshes of k-points, the list's energies can be several meV off.", "The polarisation is averaged over about 0.1 eV, and is negative since it favours the minority spin.", "Another structure of this formula, one from the Materials Project in space group P6_3/mmc, lies 22 meV per atom below the crystal.", "This is the lowest state found from ten collinear starts. The list's distances and energies, per Co, are from rougher runs with fewer k-points, on the structure relaxed from parallel spins. With the two compared states relaxed and with the full k-points, the best other state of short period (spins opposed in none of the pairs at 2.47 Å and all at 4.13 Å) lies 30 meV per Co higher. An order that turns over less often, as with two layers up and two down, or unevenly, as with one spin in four, lies closer to parallel spins, at +18.5 meV per Co with the full k-points, but isn't counted as the best other state. The list leaves out further states, from +78 up."]}}